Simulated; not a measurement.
{"formula": "Ge2VSe4", "space_group": "R-3m", "property": "altermagnetism and spin splitting", "method": {"name": "r²SCAN+rVV10", "program": "dft", "known_error": "Its classing of a given order agreed with a second analysis for all 137 antiferromagnets in our tests, so it is as sure as the calculated order and structure."}, "notes": ["The remaining notes are on the crystal's structure and ground state.", "Without a U, r²SCAN+rVV10 can turn an insulating sulfide or selenide with moments into a metal, as r²SCAN did GaV₄S₈ in our tests, though most such metals had no gap in HSE06 either.", "r²SCAN+rVV10 can give a metal moments that are too large, or that the real one lacks, and can choose the wrong order."], "caution": "The crystal's structure or ground state is in some doubt; see the notes after the results.", "structure": {"cell": {"a": 3.657, "c": 39.89}, "sites": [["Ge", "6c", 0, 0, 0.241], ["V", "3a", 0, 0, 0], ["Se", "6c", 0, 0, 0.1273], ["Se", "6c", 0, 0, 0.3695]], "relaxed_in": "r²SCAN+rVV10", "starting_structure": "a calculated one from the Alexandria database"}, "values": {"is_altermagnet": false, "largest_spin_moment_within_a_sphere_μB": 1.77}, "ground_state": {"method": "r²SCAN+rVV10", "program": "dft", "energy_above_hull_meV_per_atom": 41, "magnetic_order": "antiferromagnetic"}, "notes_on_the_results": {"notes": ["In the calculated order, spins are parallel out to 13.18 Å, and opposed in all of the V–V pairs at 13.46 Å and in all at 13.95 Å. The real crystal's pattern can be another.", "It isn't an altermagnet, since a translation takes one spin's atoms to the other's, which makes the two spins' bands the same at every k-point. None of the orders that were searched is one.", "The remaining notes are on the crystal's structure and ground state.", "A distortion to a lower symmetry strains the crystal by up to 0.8% and shifts atoms by up to 0.03 Å, which is averaged out in the structure that is given."]}}